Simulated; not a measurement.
{"step": "AlI2* → AlI* + I*", "face": "NiAl(100)", "about": "Part of a network of reactions for the thermal atomic layer deposition of NiAl on itself. The slab was cut from the crystal at rev-vdW-DF2's lattice (a = 2.881 Å), and is 8.6 Å thick, with its lowest 57% of atoms held and Al outermost. In rev-vdW-DF2 its surface energy is 26% above that of the lowest face that was tried, (110), at chemical potentials midway between those of the film's equilibria with its two neighbouring solids. In rev-vdW-DF2's tests of this slab with Cl, CO and an adatom, a finer k-mesh than the energies' moved an energy of adsorption by up to 0.02 eV (1.4%), a wider cell (where the site was the same) by 0.007 eV (0.4%), and more held layers by 0.03 eV (1.9%), where the percentages are of those energies' mean size.", "method": "Plane-wave PAW DFT in our DFT code. rev-vdW-DF2 made the structures and vibrations, from starts that learned potentials proposed, and r²SCAN+rVV10, optB88-vdW and RPBE are single points on those structures. optB88-vdW is close kin to rev-vdW-DF2, so their agreement shows little, and RPBE has no dispersion, so it binds large fragments too weakly. A star marks what is adsorbed. Each fragment is alone in its cell on a clean face, where a film that grows is crowded and rough. Energies are electronic, with no zero-point energy unless they say so. The slab is Al48Ni36, with its lowest 48 atoms held, in a cell of 1.00 nm² by 25 Å, with a dipole correction. Its k-mesh is 2×2 shifted for structures and 3×3 shifted for energies, which are extrapolated from a Gaussian smearing of 0.2 eV. Each energy had a search for lower electronic states. rev-vdW-DF2's also tested for a magnet, and the other methods have spin only where it found one. Wavenumbers are with the slab held still, so by the reduced mass the stretch of a bond to one of its atoms is too low, by up to about half where that atom is much the lighter. Reactants and products are each at their lowest found, and apart, from runs that aren't among those timed here. Atoms count as bonded within 1.22 times the sum of their covalent radii plus 0.1 Å, and hollows of different stacking aren't told apart.", "search": "The learned potential PET-MAD began 18 scans and 40 guesses with the bonds half made, and refined the lowest, which it also tried at 24 other places. Another learned potential climbed from 32 copies of the lowest tops. DFT tried 3 of the lowest paths, and a lower one may exist. Moves between sites and conformers are taken to be faster than the step. One calculator jumped between all these structures, which is the likely cause of any warning on its trajectory's energy.", "known_errors": ["Against 15 barriers of small molecules on Ru, Rh, Ir and NiAl, derived from measurements (three are those of functionals that match molecular beams, one of them RPBE), the mean absolute error was 0.41 eV (46% of the mean size) in rev-vdW-DF2, 0.50 (55%) in r²SCAN+rVV10, 0.35 (39%) in optB88-vdW and 0.16 (18%) in RPBE. On average rev-vdW-DF2 put the 7 from the gas 0.56 eV (77%) too low, the 5 splittings on the surface 0.29 eV (31%) too low and the 3 recombinations 0.28 eV (22%) too high. In rev-vdW-DF2, 29 differences between them of over 0.2 eV (0.87 on average) were 58% off, and 86% had the right sign. So rev-vdW-DF2 missed our pass mark (0.2 eV and 25%, with differences under 50% off and 85% right in sign). RPBE met it. Trends between faces are barely tested. No measured case had a halogen, a precursor or a large ligand, or was on Mo or a silicide.", "In all 26 whole reactions that were checked against tabulated enthalpies (of metal halides, carbonyls and RuO₄), all four methods put the way from the gaseous precursor to the film too far uphill, by a mean 1.6 to 1.9 eV a molecule (47% to 57% of the mean size). Their spread doesn't show this error, and how it's shared among the steps is unknown.", "A random 162 steps were searched again on PET-MAD alone, about three times as hard and from another seed. In rev-vdW-DF2 its top was over 0.1 eV lower (about 14% of a typical barrier) in 24, and that much higher in 11. Only 10 of the lower ones were converged saddles that lead to the products, and those were at most 0.5 eV lower.", "As a test of the program alone, VASP made r²SCAN+rVV10 single points on the same structures for 1099 steps of smaller fragments without spin. Its barriers differed from our DFT code's by a mean 0.004 eV (0.6% of their mean size), and by at most 0.03."], "outcome": "The top is a saddle that was converged on DFT's forces, with a negative curvature along its mode. DFT relaxations from its two sides gave the structures before and after it. Those could stop at 0.05 eV/Å, so either may be a shelf and no true minimum.", "in_rev-vdW-DF2": {"apart": {"AlI2*": "Al to 2 Al; I to 1 Al (×2)", "AlI*": "Al to 4 Al", "I*": "I to 2 Al"}, "along_the_path": {"before": {"eV_against_the_top_on_the_structures_mesh": -0.01, "parting_Al1–I3_Å": 2.85, "bonded": "Al to 2 Al; I to 1 Al"}, "top": {"eV_against_the_top_on_the_structures_mesh": 0.0, "parting_Al1–I3_Å": 2.92, "bonded": "Al to 2 Al; I to 1 Al"}, "after": {"eV_against_the_top_on_the_structures_mesh": -0.65, "parting_Al1–I3_Å": 4.39, "bonded": "Al to 4 Al; I to 2 Al"}}, "at_the_top": {"bonds_to_the_slab_Å": {"Al1–Al(s)": [2.57, 2.59], "I3–Al(s)": [2.73]}, "own_bonds_Å": {"Al1–I2": 2.52, "Al1–I3": 2.92}, "bader_charge_e": -0.86, "bader_charges_e": {"Al1": 0.56, "I2": -0.72, "I3": -0.7}, "work_function_eV": {"clean": 4.22, "with_it": 4.83}, "largest_move_of_a_slab_atom_Å": 0.12, "wavenumbers_cm-1": "9i 18 21 48 71 95 153 174 387", "structure_Å": "Al1 0.00 0.00 2.18; I2 0.87 -0.68 4.44; I3 -2.05 2.03 2.64; Al(s) 0.84 1.15 0.04; Al(s) -0.84 -1.27 0.08; Al(s) -1.63 2.71 0.03"}}, "notes": ["In RPBE the top lies below the reactants or the products, so the barrier is only the rise to the higher of those."], "run_times": ["a search for a fragment's poses with the learned potential PET-MAD (87 atoms): 343 s on 16 vCPUs (AMD EPYC).", "a search for a step's saddles with the learned potential PET-MAD (87 atoms): 653 s on 16 vCPUs (AMD EPYC).", "rev-vdW-DF2 search for a saddle and its ends in our DFT code, with the learned potential PET-MAD choosing the steps (87 atoms): 843 s on 16 vCPUs (AMD EPYC).", "rev-vdW-DF2 relaxation of a slab in our DFT code (84 atoms): 53 s on 16 vCPUs (Intel Xeon).", "rev-vdW-DF2 single point on a slab in our DFT code, with a search for lower electronic states, 3 runs (84 to 87 atoms): 25 to 516 s each on 16 vCPUs (AMD EPYC, Intel Xeon).", "r²SCAN+rVV10 single point on a slab in our DFT code, with a search for lower electronic states, 2 runs (84 to 87 atoms): 214 to 353 s each on 16 vCPUs (Intel Xeon).", "optB88-vdW single point on a slab in our DFT code, with a search for lower electronic states, 2 runs (84 to 87 atoms): 32 to 37 s each on 16 vCPUs (AMD EPYC).", "RPBE single point on a slab in our DFT code, with a search for lower electronic states, 2 runs (84 to 87 atoms): 58 to 87 s each on 16 vCPUs (Intel Xeon).", "searches for saddles and their ends with a learned potential, and not DFT (87 atoms): 15 s on one shared H100.", "rev-vdW-DF2 force constants of an adsorbate by finite differences in our DFT code (87 atoms): 572 s on 16 vCPUs (Intel Xeon)."]}